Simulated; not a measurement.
{"formula": "Sr5In2Bi6", "space_group": "Pbam", "property": "relaxed structure and formation energy", "method": {"name": "r²SCAN+rVV10", "program": "dft"}, "notes": ["A learned potential took the relaxation's first steps, and DFT finished it. No distortion of lower symmetry was looked for, except any that an order of spins or orbitals brings, so the crystal may be unstable against one.", "The values with spin–orbit coupling rest on a further run, with no atom moved. All the others leave it out.", "The hull is built from a list of measured and predicted phases of these elements, in the same method. Most of those were relaxed by a learned potential and then loosely by DFT, which in a few left the potential's cell as it was.", "Without spin–orbit coupling, which lowers free atoms of Tl, Pb, Bi and Po, the cohesive energy is too high.", "A label such as Sr1 counts that element's sites, in the structure's order.", "A crystal with this formula and space group has been made, but this one began from another, predicted structure, and needn't have the same arrangement of atoms.", "The formation energy is relative to fcc Sr (ferromagnetic in r²SCAN+rVV10, unlike the real metal; the moments lower that metal by about 8 meV per Sr atom), fcc In and rhombohedral Bi."], "caution": "Some of these results are doubtful; see the notes after them.", "values": {"formation_energy_eV_per_atom": -0.861, "energy_above_hull_meV_per_atom": 0, "cohesive_energy_eV_per_atom": 3.19, "band_gap_eV": 0.0, "states_at_fermi_level_per_eV_per_atom": 0.019, "unenhanced_sommerfeld_coefficient_mJ_per_K2_per_mol_of_atoms": 0.04, "density_g_per_cm3": 6.9, "volume_Å3_per_atom": 35.57, "magnetic_order": "none", "formation_energy_with_spin_orbit_eV_per_atom": -0.853, "band_gap_with_spin_orbit_eV": 0.0, "states_at_fermi_level_with_spin_orbit_per_eV_per_atom": 0.05, "dimensions_of_bonding": 3, "is_polar": false, "nearest_neighbours_Å": {"In–Bi": 2.94, "Bi–Bi": 3.04, "Sr–Bi": 3.35}, "neighbours": {"Sr1": "6 Bi (2 at 3.35 and 4 at 3.39 Å) and 2 Sr at 3.89 Å", "Sr2": "6 Bi (1 at 3.38, 2 at 3.42 and 3 at 3.45 Å), 1 Sr at 3.89 Å and 2 In at 3.98 Å", "Sr3": "7 Bi at 3.47 to 3.69 Å and 2 In at 3.74 Å", "In": "4 Bi (3 at 2.94 and 1 at 3.09 Å) and 4 Sr (2 at 3.74 and 2 at 3.98 Å)", "Bi1": "2 In at 2.94 Å (109° apart) and 4 Sr at 3.35 to 3.61 Å", "Bi2": "1 Bi at 3.04 Å, 1 In at 3.09 Å and 6 Sr (2 at 3.42, 2 at 3.50 and 2 at 3.69 Å)", "Bi3": "1 In at 2.94 Å and 6 Sr (2 at 3.39, 2 at 3.45 and 2 at 3.47 Å)"}, "lowest_mixture_of_other_formulas": [{"formula": "Sr3InBi3", "space_group": "Pnma", "share_of_atoms": 0.538, "formation_energy_eV_per_atom": -0.929, "structure_is_by_analogy": true}, {"formula": "Sr3In2Bi4", "space_group": "Pnnm", "share_of_atoms": 0.346, "formation_energy_eV_per_atom": -0.746, "structure_is_by_analogy": true}, {"formula": "SrBi2", "space_group": "P2_1/m", "share_of_atoms": 0.115, "formation_energy_eV_per_atom": -0.726, "structure_is_by_analogy": true}], "energy_above_that_mixture_meV_per_atom": -19}, "structure": {"cell": {"a": 12.845, "b": 15.033, "c": 4.79}, "sites": [["Sr", "2a", 0, 0, 0], ["Sr", "4g", 0.0881, 0.2478, 0], ["Sr", "4g", 0.1697, 0.5226, 0], ["In", "4h", 0.1681, 0.7138, 0.5], ["Bi", "4g", 0.1657, 0.8277, 0], ["Bi", "4h", 0.0302, 0.4021, 0.5], ["Bi", "4h", 0.1526, 0.0924, 0.5]], "relaxed_in": "r²SCAN+rVV10", "before_relaxation": {"source": "a calculated one from the Alexandria database", "space_group": "Pbam", "cell": {"a": 12.982, "b": 15.269, "c": 4.85}, "sites": [["Sr", "2a", 0, 0, 0], ["Sr", "4g", 0.0879, 0.2476, 0], ["Sr", "4g", 0.1696, 0.5236, 0], ["In", "4h", 0.1673, 0.714, 0.5], ["Bi", "4g", 0.1662, 0.8285, 0], ["Bi", "4h", 0.0314, 0.4023, 0.5], ["Bi", "4h", 0.152, 0.0924, 0.5]]}}, "notes_on_the_results": {"notes": ["The states at the Fermi level are averaged over about 0.1 eV. The mesh of k-points doesn't resolve so few, so they and the Sommerfeld coefficient are only rough.", "Another structure of this formula, one from the Materials Project in space group Pbam too, lies 1 meV per atom above the crystal, which counts as a tie, and has nearly the same volume.", "No moments survive from a start with parallel spins.", "Any gap is under 0.05 eV, as the valence and conduction bands touch or nearly do. They are at most 0.01 eV apart.", "With spin–orbit coupling it has no gap, as the valence and conduction bands overlap by at least 0.04 eV.", "Its bands, in r²SCAN+rVV10, touch or overlap only slightly, and that functional can close a real gap."], "on_the_method": {"known_error": "On compounds with a large volume per atom in our tests, it missed measured formation enthalpies by 0.06 eV per atom and volumes by 1.7% on average. Its competing phases and elements may have used any of our builds. Put on one zero, their energies agreed within 0.13 meV per atom in nine of ten, but about one magnetic run in fifty ended in another state."}}, "run_times": {"relaxation_and_ground_state": ["The learned potential PET-MAD, first guess at the structure, which DFT may not use (26 atoms): 10 s on 4 vCPUs (AMD EPYC).", "r²SCAN+rVV10 single point, 2 runs (26 atoms, 12 k-points, spin-polarised): 7 s (light settings) and 37 s on 16 vCPUs.", "r²SCAN+rVV10 single point (26 atoms, 12 k-points, light settings): 24 s on 4 vCPUs (Intel Xeon).", "r²SCAN+rVV10 relaxation, 3 runs (26 atoms): from 22 s (96 k-points, 2 steps) to 40 s (20 k-points, 7 steps) on 16 vCPUs, summing to 90 s.", "r²SCAN+rVV10 single point with band energies, 3 runs (26 atoms, 60 k-points): from 35 s (bands at 12 k-points) to 64 s (bands at 74 k-points) on 16 vCPUs (Intel Xeon), summing to 2.6 min.", "r²SCAN+rVV10 single point with density of states (26 atoms, 24 k-points, 192-point k-mesh for the density of states): 95 s on 16 vCPUs (Intel Xeon).", "r²SCAN+rVV10+SOC single point with density of states (26 atoms, 24 k-points, 192-point k-mesh for the density of states): 28 min on 16 vCPUs (Intel Xeon).", "r²SCAN+rVV10+SOC single point with band energies (26 atoms, 24 k-points, bands at 13 k-points): 38 s on 16 vCPUs (AMD EPYC).", "Together these used 9.4 vCPU-hours."]}}